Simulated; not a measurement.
{"formula": "Pd2VAl", "space_group": "P4/mmm", "property": "optical response and colour of a metal", "method": {"name": "r²SCAN", "program": "dft", "known_error": "In our tests on 21 metals, its reflectance near 633 nm missed the measured one by 4 percentage points in the median, but by 19 to 28 in copper, TiN and AuAl₂, and in an earlier test by 38 in VN."}, "notes": ["The spectrum is that of independent particles, without local fields or spin–orbit coupling. The free electrons' damping isn't calculated, but taken as 0.1 eV. The transitions between bands are smeared by 0.1 eV, and their lifetimes, which would smooth peaks and dips, are left out.", "A reflectance is a flat surface's at normal incidence, and the colour is that of its mirror reflection in daylight. They and ε are means over polarisations. The film is free-standing and has that mean ε, and the sunlight is AM1.5G. The sphere is far smaller than the wavelength, and a value for a range is a mean over photon energy.", "These are the figures of the magnetic order that is given, and can change much with that order. The plasma energy and colour can be far off if the moments are false.", "The lowest plasmon is taken as the first energy at which ε₁ rises through zero with an ε₂ under 2, or under 5 if that zero is sharp. The strongest peak of energy loss can lie far higher. Over 8 eV ε₁ often grazes zero, so the plasmon can be many eV wide, and another zero could have counted. Its energy hasn't been tested against measurement.", "The remaining notes are on the crystal's structure and ground state.", "r²SCAN can give a metal moments that are too large, or that the real one lacks, and can choose the wrong order."], "values": {"unscreened_plasma_energy_of_free_electrons_eV": 3.79, "least_unscreened_plasma_energy_over_polarisations_eV": 3.47, "polarisation_of_plasmon_and_onset": "along c", "lowest_plasmon_eV": 16.64, "interband_onset_eV": null, "reflectance_percent": {"450 nm": 55, "550 nm": 59, "633 nm": 57, "650 nm": 57}, "permittivity_at_633_nm": {"ε1": 0.53, "ε2": 25}, "interband_ε2": {"0.5 eV": 48, "0.75 eV": 32, "1 eV": 30, "1.25 eV": 25, "1.5 eV": 26, "2 eV": 25, "3 eV": 12, "5 eV": 6.8}, "colour_CIELAB": {"L*": 81, "a*": -2, "b*": 3, "C*": 4}, "sunlight_absorbed_by_an_opaque_piece_percent": 43, "daylight_through_a_10_nm_film_percent": 20, "width_of_hyperbolic_range_eV": 0.0, "absorption_of_a_small_sphere_in_water_um2_per_um3": {"400 to 700 nm": 15, "700 to 1350 nm": 5.0}, "mean_interband_ε2_from_800_to_2500_nm": 31}, "structure": {"cell": {"a": 2.831, "c": 7.206}, "sites": [["Pd", "2g", 0, 0, 0.273], ["V", "1c", 0.5, 0.5, 0], ["Al", "1d", 0.5, 0.5, 0.5]], "relaxed_in": "r²SCAN", "starting_structure": "a calculated one from the Alexandria database"}, "ground_state": {"method": "r²SCAN", "program": "dft", "energy_above_hull_meV_per_atom": 43, "magnetic_order": "antiferromagnetic"}, "notes_on_the_results": {"notes": ["The free electrons' plasma energy is 3.79 eV (3.5 across c and 4.4 along c). The plasmon is given for light polarised along c, where the crystal conducts best. That polarisation's ε₁ first rises through zero at 0.89 eV, but with an ε₂ of 34 that is too damped to count as a plasmon. The lowest zero that is sharp, or has little loss, is the plasmon at 16.64 eV.", "Up to 8 eV, the mean ε₂ of the transitions between bands has a local peak of 7.8 at 5.8 eV. For light polarised along c, the ε₂ of the transitions between bands is already over 1 at 0.3 eV, the lowest energy that is looked at, so no onset is given. A clear window, in which it stays under 1 just above the plasmon, is looked for only where the plasmon lies under 5 eV.", "At 633 nm, by axis, ε is 4.9 + 22i across c and −8.1 + 31i along c. Depending on the polarisation, it reflects 52% across c and 65% along c, a contrast of 13 points.", "The absorption of a small sphere of it in water has no strong, clear peak between 0.5 and 5 eV, but rises to 74 μm² per μm³ by 5 eV. The sphere's plasmon needs ε₁ near −3.5 and a small ε₂.", "From 1.71 eV to 2.65 eV, ε₁ is negative for one polarisation and positive for another, and that is the widest of several such stretches. But to count as hyperbolic it has to be larger in size than ε₂ in both, and no such range is 0.05 eV wide. Within that stretch it comes nearest at 1.82 eV, where ε is 6.3 + 21i across c and −12 + 39i along c."]}, "run_times": {"this_property": ["r²SCAN single point with independent-particle optics (8 atoms, 2,048 k-points, 120 bands, k·p interpolation between the k-points, spin-polarised): 1.9 min on 16 vCPUs (Intel Xeon)."]}}